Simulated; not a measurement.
{"formula": "CaTaSbO6", "space_group": "P-31c", "property": "band gap under pressure", "method": {"name": "r²SCAN, from cells of slightly less and more volume with the shape and atoms relaxed, at 0 K", "program": "dft", "known_error": "In our tests of r²SCAN on nine mostly stiff crystals without moments, the gap's dE/d ln V was on average 1.0 eV from the measured one and its dE/dP 7 meV per GPa, though a soft crystal's error per GPa can be many times that."}, "notes": ["The slopes leave out spin–orbit coupling, which can change them.", "The remaining notes are on the crystal's structure and ground state.", "In a wide-gap oxide of Ti, V, Nb, Ta, Mo or W, the gap in r²SCAN is typically 0 to 15% below the measured edge of absorption, by our tests."], "values": {"gap_slope_with_pressure_meV_per_GPa": 15.9, "gap_slope_with_log_volume_eV": -1.51, "least_direct_gap_slope_with_log_volume_eV": -1.55, "hydrostatic_bulk_modulus_GPa": 95.0}, "structure": {"cell": {"a": 5.287, "c": 9.955}, "sites": [["Ca", "2b", 0, 0, 0], ["Ta", "2c", "1/3", "2/3", 0.25], ["Sb", "2d", "2/3", "1/3", 0.25], ["O", "12i", -0.001, 0.3705, 0.1413]], "relaxed_in": "r²SCAN", "starting_structure": "a calculated one from the Alexandria database"}, "ground_state": {"method": "r²SCAN", "program": "dft", "energy_above_hull_meV_per_atom": 63, "band_gap_eV": 3.8, "band_gap_with_spin_orbit_eV": 3.79, "magnetic_order": "none"}, "notes_on_the_results": {"notes": ["With 2% less and more volume (steps of 0.02 in ln V), and the shape and atoms relaxed, the pressure changes by +1.99 and −1.81 GPa, which is a bulk modulus of 95.0 GPa. Each 1% of volume changes a by 0.14% and c by 0.72%.", "The r²SCAN gap changes by +29 meV when squeezed and by −31 meV when stretched, so dE/d ln V is −1.51 eV and dE/dP is 15.9 meV per GPa.", "The least direct gap changes by +30 meV when squeezed and by −32 meV when stretched, so its dE/d ln V is −1.55 eV and its dE/dP is 16.3 meV per GPa."]}, "run_times": {"this_property": ["r²SCAN relaxation in a fixed cell, 5 runs (18 atoms, 196 k-points): from 7 s (2 steps) to 14 s (4 steps) on 16 vCPUs, summing to 51 s.", "r²SCAN single point with band energies, 3 runs (18 atoms, 48 k-points, bands at 32 k-points): 9 to 13 s each on 4 vCPUs (AMD EPYC), summing to 33 s.", "Together these used 16 vCPU-minutes."]}}